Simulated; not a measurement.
{"formula": "BaLa2Sc2O7", "space_group": "P4_2/mnm", "property": "point defect", "of": {"defect": "O vacancy", "site": ["O", "8j", 0.305, 0.305, 0.2921]}, "method": {"name": "DD-RSH-CAM supercell at one k-point, with the atoms held where r²SCAN left them after a search in PBEsol, and corrected for its size", "program": "VASP 6.6.1, with our DFT code for the band gap and the permittivities, and pydefect 0.10.1 for the correction", "known_error": "Seven anion vacancies' levels were 0.2 eV from measured ones on average."}, "notes": ["In our tests on nine oxides of Zn, Cd or main-group metals, DD-RSH-CAM's gap was always wider than the measured one, by 0.7 eV on average. So this gap may be too wide, and levels may lie nearer one edge or both than is given.", "The remaining notes are on the crystal's structure and ground state.", "The gap in r²SCAN is typically 20 to 30% too narrow, by our tests."], "caution": "Some of these results are doubtful; see the notes after them.", "values": {"host_band_gap_eV": 6.56, "stable_charges": [2, 1, 0], "further_charges_may_be_stable": true, "transition_levels": [{"charges": "+2/+1", "above_valence_band_eV": 3.83, "below_conduction_band_eV": 2.73}, {"charges": "+1/0", "above_valence_band_eV": 4.8, "below_conduction_band_eV": 1.75}]}, "structure": {"cell": {"a": 5.824, "c": 20.663}, "sites": [["Ba", "4f", 0.2418, 0.2418, 0], ["La", "8j", 0.23, 0.23, 0.1836], ["Sc", "8j", 0.2443, 0.2443, 0.4007], ["O", "4e", 0, 0, 0.0942], ["O", "4e", 0, 0, 0.376], ["O", "4g", 0.2813, 0.7187, 0], ["O", "8h", 0, 0.5, 0.11], ["O", "8j", 0.305, 0.305, 0.2921]], "relaxed_in": "r²SCAN", "starting_structure": "a calculated one from the Materials Project"}, "ground_state": {"method": "r²SCAN", "program": "our DFT code", "energy_above_hull_meV_per_atom": 0, "magnetic_order": "none"}, "notes_on_the_results": {"notes": ["Charges from +2 to 0 were calculated, in a supercell of 192 atoms whose images lie 11.6 Å apart. There, at one mean-value k-point, away from Γ, VASP relaxed eight defect structures with PBEsol, and then, with r²SCAN, the best at each charge that the defect held. A relaxation stops, often at its first step in the second functional, once it is predicted to gain under 4 meV more in the first or 8 meV in the second, and that gain is counted. One that runs out of steps may have up to 50 meV left. The size correction (after Kumagai and Oba) uses a static permittivity of 25. Of three sites it is on the one that is lowest at a charge of +2, by 0.25 and 0.56 eV in PBEsol. Its other charges were started only there, and on another site its levels may differ. Of the five sites that O has, only three were calculated.", "VASP then ran DD-RSH-CAM on three of the defect's structures and on the perfect cell, with the atoms held. Those are the states that were stable in r²SCAN or might become so, and the hybrid hasn't tested any other charge. The valence-band top is the perfect cell's highest level, moved by r²SCAN's step from its k-point to the true top, and the gap of 6.6 eV is DD-RSH-CAM's by our DFT code. DD-RSH-CAM's share of exact exchange falls from 100% at short range to 22% at long range, which is the inverse of the crystal's electronic permittivity, and is half way between at 0.3 Å.", "As the Fermi level rises through the gap, the defect's charge goes from +2 to +1, then 0. (+2/+1) lies 3.83 eV above the valence-band top and 2.73 eV below the conduction-band bottom. (+1/0) lies 4.80 eV above the valence-band top and 1.75 eV below the conduction-band bottom. No negative state was found to be stable in the gap.", "Counting from the valence-band top, the study from r²SCAN's energies, in HSE06's gap of 5.3 eV, has (+2/+1) at 3.21 eV; (+1/0) at 4.13 eV. That puts (+2/+1) 2.12 eV and (+1/0) 1.20 eV below HSE06's conduction-band bottom.", "At a charge of +2, its nearest Sc (at first 2.30 Å away) moves about 0.1 Å outwards, and its 3 nearest La (at first 2.33 to 2.53 Å away) move about 0.2 Å outwards. At a charge of +1, with one unpaired electron and 55% of the atoms' spin on three La, its nearest Sc (at first 2.30 Å away) moves about 0.1 Å outwards, and its 3 nearest La (at first 2.33 to 2.53 Å away) move about 0.15 Å outwards. At a charge of 0, its nearest Sc (at first 2.30 Å away) moves about 0.05 Å outwards, and its 3 nearest La (at first 2.33 to 2.53 Å away) move about 0.1 Å outwards.", "Much of the conduction-band bottom lies on La, whose 4f levels r²SCAN misplaces, so the defect's levels are less sure than usual. No run was made at a negative charge, since the search stops where PBEsol shows no level of the defect's own for more electrons, so such a state isn't ruled out."]}, "run_times": {"this_property": ["Our DFT code, r²SCAN DFPT permittivity and Born charges with their ground state (48 atoms, 16 k-points, 16-point k-mesh for the field's response in a reduced basis): 7.6 min on 16 vCPUs (AMD EPYC).", "Our DFT code, RPA@r²SCAN dielectric matrix at one q-point with its ground state (48 atoms, 2 k-points, 2,924 empty bands, 100 eV screening cutoff): 4.4 min on 16 vCPUs (AMD EPYC).", "Our DFT code, DD-RSH-CAM single point (48 atoms, 16 k-points): 3.5 min on 32 vCPUs (AMD EPYC).", "Our DFT code, DD-RSH-CAM's screened stand-in single point with band energies (48 atoms, 16 k-points, bands at 2 k-points): 5.3 min on 32 vCPUs (AMD EPYC).", "Our DFT code, r²SCAN single point (48 atoms, 16 k-points): 43 s on 4 vCPUs (Intel Xeon).", "Our DFT code, HSE06 single point with band energies (48 atoms, 16 k-points, bands at 2 k-points): 7.2 min on 32 vCPUs (Intel Xeon).", "Our DFT code, r²SCAN single point with band energies (48 atoms, 36 k-points, bands at 4 k-points): 24 s on 16 vCPUs (Intel Xeon).", "Our DFT code, r²SCAN DFPT Γ-point phonons, permittivity and Born charges with their ground state (48 atoms, 16 k-points, 16-point k-mesh for the field's response in a reduced basis): 25 min on 16 vCPUs (AMD EPYC).", "pydefect, finite-size charge corrections, 10 runs: 3 to 5 s each on 4 vCPUs (AMD EPYC), summing to 37 s.", "Its runs, timed or not, include those on the perfect crystal, and the semilocal search for the defect's structures."]}}